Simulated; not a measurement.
{"formula": "Ag4P2S7", "space_group": "C2/c", "property": "point defect", "of": {"defect": "N on S's site", "site": ["S", "4e", 0, -0.0024, 0.25]}, "method": {"name": "r²SCAN supercell at one k-point, searched from several starting structures in PBEsol, corrected for its size, and set against HSE06's band edges", "program": "VASP 6.6.1, with our DFT code for the band edges and the permittivity, and pydefect 0.10.1 for the correction", "known_error": "Twenty-four acceptors' levels were 0.26 eV from measured ones on average, and mostly too deep; formation energies were 0.5 eV off for Schottky and Frenkel pairs, nearly all in halides, and a like calculation of neutral oxygen vacancies was 0.8 eV off."}, "notes": ["The remaining notes are on the crystal's structure and ground state.", "r²SCAN puts Cu's and Ag's filled d levels too high, so such a compound's gap is typically 0.6 to 1.1 eV too narrow, and can close."], "caution": "Some of these results are doubtful; see the notes after them.", "structure": {"cell": {"a": 10.881, "b": 6.547, "c": 16.333, "beta": 106.73}, "sites": [["Ag", "8f", 0.0394, 0.2153, 0.0538], ["Ag", "8f", 0.2421, 0.2084, 0.662], ["P", "8f", 0.1088, 0.1779, 0.8567], ["S", "4e", 0, -0.0024, 0.25], ["S", "8f", 0.0047, 0.3654, 0.5993], ["S", "8f", 0.1731, 0.064, 0.4359], ["S", "8f", 0.2439, 0.1786, 0.1766]], "relaxed_in": "r²SCAN", "starting_structure": "a measured one from the Crystallography Open Database"}, "values": {"host_band_gap_eV": 2.9, "stable_charges": [0, -1], "transition_levels": [{"charges": "0/-1", "above_valence_band_eV": 0.15, "below_conduction_band_eV": 2.75, "kind": "probably a shallow acceptor"}], "formation_energy_with_fermi_level_at_valence_band_top_eV": {"0": 1.83, "-1": 1.98}, "formation_energy_with_fermi_level_in_mid_gap_eV": 0.53, "growth_for_these_energies": {"favours_the_defect": "most", "chemical_potentials_from_elements_at_0_K_eV": {"N": -1.03, "S": -0.18}, "in_equilibrium_with": ["N₂ gas at 1000 K and 1 bar", "solid Ag₂PS₃ from the Materials Project"]}, "unpaired_electrons": {"0": 1, "-1": 0}}, "ground_state": {"method": "r²SCAN", "program": "our DFT code", "energy_above_hull_meV_per_atom": 0, "magnetic_order": "none"}, "notes_on_the_results": {"notes": ["Charges from +1 to −1 were calculated, in a supercell of 78 atoms whose images lie 10.9 Å apart. There, at one mean-value k-point, away from Γ, VASP relaxed ten defect structures with PBEsol, and then, with r²SCAN, the best at each charge that the defect held. A relaxation stops, often at its first step in the second functional, once it is predicted to gain under 4 meV more in the first or 8 meV in the second, and that gain is counted. One that runs out of steps may have up to 50 meV left. The size correction (after Kumagai and Oba) uses a static permittivity of 8.6 to 11.7 by axis. Of three sites it is on the one that is lowest at a charge of −1, by 1.68 and 1.84 eV in PBEsol. Its other charges were started only there, and on another site its levels may differ. Of the four sites that S has, only three were calculated.", "Aligned by the mean electrostatic potential, HSE06's valence-band top lies 0.48 eV below r²SCAN's, and its conduction-band bottom 0.23 eV above r²SCAN's, whose gap is 2.19 eV with the supercell's settings. Unless it is said below, a deep level stays put while those edges move, so its depth changes by that edge's shift.", "At a charge of 0 the hole has a wide orbital made of the band's own states, so that hole's energy is counted from the valence-band top, and moves with it from r²SCAN to HSE06.", "At a charge of −1, it has 2 P at 1.58 Å, where S had 2 P at 2.14 Å, and lies 0.6 Å off the site. At a charge of 0, with one unpaired electron, it has 2 P at 1.58 Å, where S had 2 P at 2.14 Å, and lies 0.6 Å off the site.", "With the Fermi level at the valence-band top, the formation energy is 1.92 eV at a charge of +1. By these runs that charge is never stable, and in a larger cell the defect may not keep it.", "N₂ is taken as no richer than at 1000 K and 1 bar, and all else is at 0 K. With the Fermi level less than 0.92 eV below the conduction-band bottom its energy is below zero, so it would form until it had pushed the Fermi level back.", "The level (0/−1) is probably shallow, since nearly all of its depth is the correction for the cell's size. Only the nearest neighbours are listed, so longer bonds may be left out. HSE06 often makes so wide a gap too narrow, by a few tenths of an eV or, in the widest, by over 2 eV, so levels may lie further from one edge or both than is given, and one just inside the true gap may be missed. The edges' error also passes into the formation energies of charged states, and of those with a shallow or localised carrier."]}, "run_times": {"this_property": ["Our DFT code, r²SCAN single point (26 atoms, 15 k-points): 15 s on 4 vCPUs (AMD EPYC).", "Our DFT code, HSE06 single point with band energies (26 atoms, 15 k-points, bands at 2 k-points): 4.5 min on 16 vCPUs (AMD EPYC).", "Our DFT code, r²SCAN single point with band energies (26 atoms, 36 k-points, bands at 4 k-points): 11 s on 16 vCPUs (AMD EPYC).", "Our DFT code, r²SCAN DFPT Γ-point phonons, permittivity and Born charges with their ground state (26 atoms, 32 k-points, further k-points of its own for the field's response): 2.5 min on 16 vCPUs (AMD EPYC).", "pydefect, finite-size charge corrections, 13 runs: 2 to 4 s each on 4 vCPUs (Intel Xeon), summing to 35 s.", "Its runs, timed or not, include those on the perfect crystal, and any on an element, but not those behind its hull of competing phases."]}}